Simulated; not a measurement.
{"formula": "TiV2O4", "space_group": "Fd-3m", "property": "lattice thermal conductivity", "of": {"temperature_K": 300}, "method": {"name": "the phonons' Boltzmann equation with three-phonon, four-phonon and isotope scattering but none by spins, and wave-like tunnelling between branches, on forces from r²SCAN+U", "program": "The DFT code, phono3py 4.13 and FourPhonon 1.3, with our own scripts for the force constants", "known_error": "In our test of r²SCAN near 300 K on 44 crystals that are bonded in three dimensions, it lay typically 13% above single crystals' measured values and 50% above polycrystals', and one in ten was off by a factor of 2. None of those was a metal or a magnet, or held hydrogen."}, "notes": ["The crystal is taken as perfectly ordered, and any mixing of its elements on one kind of site, as in a solid solution, would usually lower the conductivity, and greatly if their masses differ widely.", "The conductivity is a mean over directions, for the perfect lattice as it is at 0 K, whether or not that survives to this temperature.", "The force constants were fitted to the forces in 22 randomly displaced supercells, with Born charges found by perturbation theory with PBEsol+U, on the crystal as relaxed in that, with a U of 2.4 eV on V.", "The strongest bonds set the cubic forces' share, which says little of a loosely held atom.", "The carriers' medians are weighted by the heat that each mode carries, and that of the free path needn't be the product of the other two. These medians follow whichever modes still carry the heat, so more scattering can raise them.", "Branches are counted from the lowest at each wavevector.", "The phonons' mesh has 729 wavevectors, and a listed mode's share of the heat is that of all its equivalent wavevectors together. The modes nearest Γ also stand for the longer waves that the mesh misses, so their shares, and those of the lowest frequencies, depend on the mesh.", "Tunnelling between branches is in the conductivity, and is left out of the shares of the heat and of the medians.", "The grains' walls are taken to scatter every phonon.", "The heat capacity and the diffusivity too are the vibrations' alone.", "Wavevectors q are in the reciprocal axes of the conventional cell.", "The remaining notes are on the crystal's structure and ground state.", "In our tests on oxides, the gap in r²SCAN with a U missed measured ones by 0.5 eV on average, and was about as often too wide as too narrow.", "r²SCAN+U can choose the wrong magnetic order, or give one to a crystal that really has none."], "caution": "The crystal's structure or ground state is in some doubt; see the notes after the results.", "structure": {"origin_choice": 2, "cell": {"a": 8.521}, "sites": [["Ti", "8a", 0.125, 0.125, 0.125], ["V", "16d", 0.5, 0.5, 0.5], ["O", "32e", 0.2502, 0.2502, 0.2502]], "relaxed_in": "r²SCAN+U (U = 1.4 eV on Ti and 1 eV on V)", "starting_structure": "a calculated one from the Open Quantum Materials Database"}, "values": {"conductivity_W_per_m_K": 30, "isotopically_pure_conductivity_W_per_m_K": 30, "conductivity_in_100_nm_grains_W_per_m_K": 15, "frequency_below_which_heat_is_carried_in_100_nm_grains_cm-1": {"50%": 130, "90%": 274}, "percent_of_heat_by_the_lowest_three_branches_in_100_nm_grains": 63, "lattice_thermal_diffusivity_mm2_per_s": 11, "isochoric_heat_capacity_MJ_per_m3_K": 2.86, "heat_carriers": {"median_free_path_nm": 91, "median_speed_km_per_s": 3.6, "median_lifetime_ps": 22, "percent_of_heat_capacity_that_carries_half_the_heat": 1.2}, "frequency_below_which_heat_is_carried_cm-1": {"50%": 93, "90%": 209}, "percent_of_heat_by_frequency_cm-1": {"0 to 50": 15, "50 to 100": 37, "100 to 150": 26, "150 to 200": 11, "200 to 250": 5, "250 to 300": 3, "over 300": 4}, "percent_of_heat_by_branch": {"1": 31, "2": 21, "3": 27, "4": 3, "5": 2, "6": 1, "7 to 42": 15}, "modes_that_carry_the_most_heat": [{"branch": 3, "at": "q = (1/9, 1/9, 1/9)", "equivalent_wavevectors": 8, "frequency_cm-1": 57, "speed_km_per_s": 7.4, "lifetime_ps": 110, "percent_of_heat": 10.7}, {"branch": 2, "at": "q = (1/9, 1/9, 1/9)", "equivalent_wavevectors": 8, "frequency_cm-1": 30, "speed_km_per_s": 3.9, "lifetime_ps": 120, "percent_of_heat": 3.1}, {"branch": 1, "at": "q = (1/9, 1/9, 1/9)", "equivalent_wavevectors": 8, "frequency_cm-1": 30, "speed_km_per_s": 3.9, "lifetime_ps": 120, "percent_of_heat": 3.1}, {"branch": 3, "at": "q = (1/3, 1/9, 1/9)", "equivalent_wavevectors": 24, "frequency_cm-1": 108, "speed_km_per_s": 7.1, "lifetime_ps": 16, "percent_of_heat": 3.0}, {"branch": 1, "at": "q = (2/9, 0, 0)", "equivalent_wavevectors": 6, "frequency_cm-1": 32, "speed_km_per_s": 3.7, "lifetime_ps": 170, "percent_of_heat": 3.0}, {"branch": 2, "at": "q = (2/9, 0, 0)", "equivalent_wavevectors": 6, "frequency_cm-1": 32, "speed_km_per_s": 3.7, "lifetime_ps": 170, "percent_of_heat": 3.0}, {"branch": 3, "at": "q = (2/9, 2/9, 0)", "equivalent_wavevectors": 12, "frequency_cm-1": 92, "speed_km_per_s": 7.1, "lifetime_ps": 28, "percent_of_heat": 3.0}, {"branch": 1, "at": "q = (1/3, 1/9, 1/9)", "equivalent_wavevectors": 24, "frequency_cm-1": 53, "speed_km_per_s": 3.6, "lifetime_ps": 52, "percent_of_heat": 2.5}], "heat_capacity_weighted_anharmonic_linewidth_percent_of_frequency": 0.68, "cubic_forces_at_classical_thermal_displacements_percent_of_harmonic": 17, "four_phonon_percent_of_heat_carrying_phonons_scattering": 6, "tunnelling_percent_of_conductivity": 2}, "ground_state": {"method": "r²SCAN+U", "program": "dft", "energy_above_hull_meV_per_atom": 0, "magnetic_order": "antiferromagnetic"}, "notes_on_the_results": {"notes": ["The forces are those of the antiferromagnetic state that was calculated, at 0 K. Its spins then have less symmetry than the crystal, so the fit averages the force constants over their domains, and misses the harmonic forces by 5.6%. Heat that the spins carry is left out, and so is their scattering of phonons. That scattering would lower the lattice's part, above all where the spins are disordered. In our test at 300 K, MnF₂, MnO and MnTe, and NiO and Fe₂O₃ with a U, came out at 0.7 to 1.4 times their measured conductivities, but Cr₂O₃ at 3.4 times.", "The conductivity would be 7% higher without four-phonon scattering, and unchanged in the relaxation-time approximation.", "Our own correction for the longest sound waves, which phono3py's mesh samples poorly, gives 12% of the conductivity.", "Tunnelling isn't calculated again for the mean values without four-phonon scattering, with one isotope of each element and in grains, but is held at 0.57 W/(m K).", "By the fitted force constants, the lowest optical mode at Γ is 178 cm⁻¹, with 76% of its kinetic energy on V and 24% on O; and the lowest mode of the waves that double the cell, at L, is 116 cm⁻¹, moving the atoms mostly across the wavevector, with 59% of its kinetic energy on V and 31% on O.", "A separate calculation of its harmonic spectrum, by frozen waves, found no imaginary mode at its own wavevectors.", "The remaining notes are on the crystal's structure and ground state.", "In its magnetic order, a distortion strains the crystal by up to 0.4% and shifts atoms by up to 0.03 Å, which is averaged out in the structure that is given."]}, "run_times": {"this_property": ["Drawing of randomly displaced supercells: 2 s on 4 vCPUs (AMD EPYC).", "r²SCAN+U single point, 26 runs (spin-polarised): from 35 s (84 atoms, 2×2×2 k-mesh) to 3.2 min (140 atoms, 12 k-points) on 16 vCPUs (AMD EPYC), summing to 33 min.", "PBEsol+U single point (28 atoms, 36 k-points, spin-polarised): 28 s on 4 vCPUs (AMD EPYC).", "PBEsol+U single point (28 atoms, 150 k-points, spin-polarised): 21 s on 16 vCPUs (AMD EPYC).", "PBEsol+U relaxation (28 atoms, 36 k-points, spin-polarised, 6 steps): 16 s on 16 vCPUs (AMD EPYC).", "PBEsol+U single point with band energies, 3 runs (28 atoms, 150 k-points, spin-polarised): from 23 s (bands at 12 k-points) to 43 s (bands at 66 k-points) on 16 vCPUs (AMD EPYC), summing to 96 s.", "PBEsol+U DFPT permittivity and Born charges with their ground state (28 atoms, 72 k-points, 144-point k-mesh for the field's response in a reduced basis, spin-polarised): 6.5 min on 32 vCPUs (AMD EPYC).", "phono3py and FourPhonon, phonon Boltzmann transport with three-phonon scattering and randomly sampled four-phonon processes, after a fit of force constants to given forces (14 atoms, 729 three-phonon q-points): 99 s on 16 vCPUs (AMD EPYC).", "Together these used 13 vCPU-hours."]}}